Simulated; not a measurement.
{"formula": "TiVO4", "space_group": "C222_1", "property": "band gap and magnetic moments under pressure", "method": {"name": "r²SCAN+U (U = 1.4 eV on Ti and 1 eV on V), from cells of slightly less and more volume with the shape and atoms relaxed, at 0 K", "program": "dft", "known_error": "In our tests of r²SCAN on nine mostly stiff crystals without moments, the gap's dE/d ln V was on average 1.0 eV from the measured one and its dE/dP 7 meV per GPa, though a soft crystal's error per GPa can be many times that, and those tests say nothing of a magnet's slopes."}, "notes": ["The remaining notes are on the crystal's structure and ground state.", "r²SCAN+U can choose the wrong magnetic order, or give one to a crystal that really has none.", "A U can give moments to a compound with one d electron that really has none, as it does the metal SrVO₃, and VO₂, whose ions really pair."], "caution": "Some of these results are doubtful; see the notes after them.", "values": {"gap_slope_with_pressure_meV_per_GPa": -21.0, "gap_slope_with_log_volume_eV": 3.67, "least_direct_gap_slope_with_log_volume_eV": 3.71, "log_moment_slope_with_log_volume": 0.54, "hydrostatic_bulk_modulus_GPa": 175}, "structure": {"cell": {"a": 5.295, "b": 9.607, "c": 5.304}, "sites": [["Ti", "4a", 0.2399, 0, 0], ["V", "4b", 0, 0.2549, 0.25], ["O", "4b", 0, 0.0372, 0.25], ["O", "4b", 0, 0.4493, 0.25], ["O", "8c", 0.2451, 0.2098, 0.0144]], "relaxed_in": "r²SCAN+U (U = 1.4 eV on Ti and 1 eV on V)", "starting_structure": "a calculated one from the Materials Project"}, "ground_state": {"method": "r²SCAN+U", "program": "dft", "energy_above_hull_meV_per_atom": 30, "band_gap_eV": 0.14, "magnetic_order": "ferromagnetic"}, "notes_on_the_results": {"notes": ["With 1% less and more volume (steps of 0.01 in ln V), and the shape and atoms relaxed, in the same magnetic order, the pressure changes by +1.77 and −1.73 GPa, which is a bulk modulus of 175 GPa. Each 1% of volume changes a by 0.17%, b by 0.66% and c by 0.17%.", "The r²SCAN+U gap changes by −37 meV when squeezed and by +37 meV when stretched, so dE/d ln V is 3.67 eV and dE/dP is −21.0 meV per GPa.", "The least direct gap changes by −37 meV when squeezed and by +37 meV when stretched, so its dE/d ln V is 3.71 eV and its dE/dP is −21.2 meV per GPa.", "The integral of the spin density's size, which is 0.20 μB per atom, changes by −0.53% when squeezed and by +0.56% when stretched, so d ln m/d ln V is 0.54. The net moment doesn't change.", "A small strain leads to a lower energy, so the structure may be unstable, and these results are for it with its symmetry kept.", "The remaining notes are on the crystal's structure and ground state.", "Another structure of this formula, one from Alexandria in space group C2/m, lies 25 meV per atom below the crystal."]}, "run_times": {"this_property": ["r²SCAN+U relaxation in a fixed cell, 6 runs (12 atoms, 300 k-points, spin-polarised): from 15 s (1 step) to 42 s (6 steps) on 16 vCPUs (AMD EPYC), summing to 2.9 min.", "r²SCAN+U single point with band energies, 3 runs (12 atoms, 300 k-points, bands at 166 k-points, spin-polarised): 19 to 20 s each on 16 vCPUs (AMD EPYC), summing to 58 s.", "Together these used 62 vCPU-minutes."]}}